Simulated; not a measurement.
{"formula": "Dy3NiGaSe7", "space_group": "P6_3", "property": "effective masses", "method": {"name": "r²SCAN without spin–orbit coupling or phonons, as the bare bands' conductivity masses, averaged over each edge's carriers at 300 K", "program": "Our DFT code and BoltzTraP2 26.3.1"}, "notes": ["A carrier's mass is the harmonic mean over directions.", "The distance to the next band is the least at one k-point, among the states within 0.1 eV of the edge.", "The masses are averaged over magnetic domains.", "Real 4f levels, which are left out, can lie within the gap, and then take the place of a band edge.", "The moments are held in their order, which a real crystal may have lost at 300 K. Another order, even of nearly the same energy, can halve or double a heavy mass.", "The remaining notes are on the crystal's structure and ground state.", "Dy is calculated as trivalent, with its 4f electrons held in the core, so their moment and levels are left out. Its PAW file is pslibrary's, regenerated with an added f projector that was set by agreement with VASP.", "r²SCAN can choose the wrong magnetic order, or give one to a crystal that really has none."], "caution": "Some of these results are doubtful; see the notes after them.", "values": {"electron_mass_mₑ": 6.2, "electron_masses_by_direction_mₑ": {"in the ab plane": 6.6, "along c": 5.5}, "electron_density_of_states_mass_mₑ": 5.1, "effective_density_of_conduction_states_at_300_K_per_cm3": 2.9e+20, "distance_to_the_next_conduction_band_of_its_spin_eV": 0.0, "hole_mass_mₑ": 2.3, "hole_masses_by_direction_mₑ": {"in the ab plane": 1.8, "along c": 4.6}, "hole_density_of_states_mass_mₑ": 2.7, "effective_density_of_valence_states_at_300_K_per_cm3": 1.1e+20, "distance_to_the_next_valence_band_of_its_spin_eV": 0.0}, "structure": {"cell": {"a": 9.965, "c": 6.469}, "sites": [["Dy", "6c", 0.1597, 0.376, 0], ["Ni", "2a", 0, 0, 0.1676], ["Ga", "2b", "1/3", "2/3", 0.5761], ["Se", "2b", "1/3", "2/3", 0.2079], ["Se", "6c", 0.0841, 0.5631, 0.7327], ["Se", "6c", 0.1047, 0.235, 0.404]], "relaxed_in": "r²SCAN", "starting_structure": "a calculated one from the Materials Project"}, "ground_state": {"method": "r²SCAN", "program": "our DFT code", "energy_above_hull_meV_per_atom": 26, "magnetic_order_without_4f_moments": "antiferromagnetic"}, "notes_on_the_results": {"notes": ["Two bands of one spin meet at the conduction bottom, to within 5 meV.", "The gap of these bands, 1.27 eV, is well under HSE06's, 2.22, but HSE06 can overstate the gaps of such compounds, so either may be the nearer.", "The magnetic cell is twice as large as the crystal's primitive cell. That folds the bands, so the next band can be the same one, brought from another wavevector.", "The remaining notes are on the crystal's structure and ground state.", "Without a U, the gap in r²SCAN of a compound with moments on an open d shell can be several times too narrow."], "on_the_method": {"known_error": "We have no test on magnets or on bands as narrow as its electrons', whose masses depend strongly on the functional, and whose real carriers often hop as small polarons."}}, "run_times": {"this_property": ["Our DFT code, r²SCAN single point with band energies, 10 runs (48 atoms, 40 k-points, spin-polarised): from 1.7 min (bands at 1 k-point) to 14 min (bands at 160 k-points) on 16 vCPUs (AMD EPYC), summing to 86 min.", "BoltzTraP2, band interpolation and Boltzmann transport (48 atoms, 22 bands, 441 irreducible k-points): 16 s on 4 vCPUs (AMD EPYC).", "Together these used 23 vCPU-hours."]}}